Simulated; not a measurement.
{"formula": "FrTl5Cl6", "space_group": "C2/m", "property": "relaxed structure and formation energy", "method": {"name": "r²SCAN+rVV10", "program": "our DFT code", "known_error": "On compounds with a large volume per atom in our tests, it missed measured formation enthalpies by 0.06 eV per atom and volumes by 1.7% on average."}, "notes": ["A learned potential took the relaxation's first steps, and DFT finished it. No distortion of lower symmetry was looked for, except any that an order of spins or orbitals brings, so the crystal may be unstable against one.", "The values with spin–orbit coupling rest on a further run, with no atom moved. All the others leave it out. In our tests on six compounds, our DFT code and VASP differed by 0.01 eV per atom on average in the coupling's effect on the formation energy.", "The hull is built from a list of measured and predicted phases of these elements, in the same method. Most of those were relaxed by a learned potential and then loosely by DFT, which in a few left the potential's cell as it was.", "A label such as Tl1 counts that element's sites, in the structure's order.", "The formation energy is relative to bcc Fr (a calculated form, as the solid has never been made), hcp Tl and Cl₂ molecules.", "Our list of phases has no other structure of this formula, so none was compared.", "Nearly all the compounds of Fr from which the hull is built are copies of like elements' compounds, so a missing competing phase is likelier than usual.", "Francium has no stable isotope, so this crystal is radioactive.", "Without spin–orbit coupling, the gap in r²SCAN+rVV10 of a halide of Tl or Pb is typically about 10% too narrow.", "With spin–orbit coupling a gap in r²SCAN+rVV10 is usually too narrow, so it needn't be nearer the real one than the gap without."], "values": {"formation_energy_eV_per_atom": -1.344, "energy_above_hull_meV_per_atom": 46, "band_gap_eV": 3.13, "gap_is_direct": false, "least_direct_gap_eV": 3.19, "density_g_per_cm3": 5.97, "volume_Å3_per_atom": 33.77, "magnetic_order": "none", "formation_energy_with_spin_orbit_eV_per_atom": -1.271, "band_gap_with_spin_orbit_eV": 2.88, "least_direct_gap_with_spin_orbit_eV": 2.95, "dimensions_of_bonding": 3, "is_polar": false, "nearest_neighbours_Å": {"Tl–Cl": 3.06, "Fr–Cl": 3.38}, "neighbours": {"Fr": "6 Cl (2 at 3.38 and 4 at 3.47 Å) [FrCl₆ octahedron]", "Tl1": "6 Cl (2 at 3.11 and 4 at 3.21 Å) [TlCl₆ octahedron, angles 84 to 96°]", "Tl2": "6 Cl (2 at 3.11, 2 at 3.23 and 2 at 3.25 Å) [TlCl₆ octahedron, angles 85 to 102°]", "Tl3": "6 Cl (2 at 3.06, 2 at 3.25 and 2 at 3.33 Å) [TlCl₆ octahedron, angles 84 to 101°]", "Cl1": "5 Tl (3 at 3.11 and 2 at 3.33 Å) and 1 Fr at 3.38 Å", "Cl2": "5 Tl at 3.06 to 3.25 Å and 1 Fr at 3.47 Å"}, "lowest_mixture_of_other_formulas": [{"formula": "TlCl", "space_group": "Pm-3m", "share_of_atoms": 0.833, "formation_energy_eV_per_atom": -1.214, "structure_is_from": "the Materials Project"}, {"formula": "FrCl", "space_group": "Pm-3m", "share_of_atoms": 0.167, "formation_energy_eV_per_atom": -2.266, "structure_is_by_analogy": true}], "energy_above_that_mixture_meV_per_atom": 46}, "structure": {"cell": {"a": 7.991, "b": 13.437, "c": 7.96, "beta": 108.52}, "sites": [["Fr", "2a", 0, 0, 0], ["Tl", "2d", 0, 0.5, 0.5], ["Tl", "4g", 0, 0.3291, 0], ["Tl", "4h", 0, 0.1586, 0.5], ["Cl", "4i", 0.2854, 0, 0.764], ["Cl", "8j", 0.2298, 0.3219, 0.7294]], "relaxed_in": "r²SCAN+rVV10", "before_relaxation": {"source": "a guess, made by putting other elements into another crystal's structure, with its cell estimated from like compounds, by learned potentials and a fit to DFT's volumes", "space_group": "C2/m", "cell": {"a": 8.053, "b": 13.903, "c": 8.02, "beta": 109.44}, "sites": [["Fr", "2a", 0, 0, 0], ["Tl", "2d", 0, 0.5, 0.5], ["Tl", "4g", 0, 0.332, 0], ["Tl", "4h", 0, 0.1652, 0.5], ["Cl", "4i", 0.2752, 0, 0.7597], ["Cl", "8j", 0.2355, 0.3259, 0.7349]]}}, "notes_on_the_results": {"notes": ["Through their 6 Cl, Tl1 and Tl3 each share edges with 10 Tl, and corners with 4 Tl (Tl–Cl–Tl 171°). Through its 6 Cl, Tl2 shares edges with 9 Tl, and corners with 6 Tl (Tl–Cl–Tl 171°). That count leaves out Fr.", "The relaxed crystal is itself among the listed phases, one built by analogy with a form of CsTl₅Cl₆.", "No moments survive from a start with parallel spins.", "The band gap is indirect, from Γ to the zone-boundary point k = (0, 1, 0). The least direct gap lies at the zone-boundary point k = (0, 1, 0). Here k is in the reciprocal axes of the conventional cell."]}, "run_times": {"relaxation_and_ground_state": ["The learned potential PET-MAD, first guess at the structure, which DFT may not use (12 atoms): 16 s on 4 vCPUs (AMD EPYC).", "Our DFT code, r²SCAN+rVV10 single point, 2 runs (12 atoms, 3×3×3 k-mesh): 45 s and 95 s (spin-polarised) on 4 vCPUs (Intel Xeon).", "Our DFT code, r²SCAN+rVV10 relaxation, 2 runs (12 atoms): 26 s (96 k-points, 2 steps) and 78 s (3×3×3 k-mesh, 9 steps) on 16 vCPUs (Intel Xeon).", "Our DFT code, r²SCAN+rVV10 single point with band energies, 2 runs (12 atoms, 3×3×3 k-mesh): 21 s (bands at 80 k-points) and 21 s (bands at 30 k-points) on 16 vCPUs (Intel Xeon).", "Our DFT code, r²SCAN+rVV10+SOC single point with band energies, 2 runs (12 atoms, 3×3×3 k-mesh): 54 s (bands at 8 k-points) and 9.4 min (with a search for the band edges over many further k-points) on 16 vCPUs (Intel Xeon).", "Together these used 3.6 vCPU-hours."]}}